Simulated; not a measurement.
{"formula": "MoSb2O6", "space_group": "P-1", "property": "surface energy and band edges", "of": {"face": "(0 0 1)", "termination": "4 O, with 4 Sb at 0.96 Å beneath it as cut"}, "method": {"name": "r²SCAN on a slab, with HSE06 for the band edges that are marked so", "program": "dft", "known_error": "In our tests on ten faces, ionisation energies were on average 0.4 eV off in HSE06 and 0.8 in r²SCAN, and up to 1.1 and 1.7 too low (MgO), and seven faces' affinities 0.3 and 0.4 eV off on average, and up to 0.9 and 1.2; the surface energy is untested."}, "notes": ["The cut breaks 14.1 Sb–O (2.39 to 2.56 Å) bonds per nm², for the two new faces together.", "The slab is bare and stoichiometric. A learned potential (PET-OMat) chose its cut and starting positions, from which r²SCAN relaxed it, with its middle held. A reconstruction may have been missed.", "The values leave out spin–orbit coupling.", "The remaining notes are on the crystal's structure and ground state.", "The gap in r²SCAN is typically 20 to 30% too narrow, by our tests."], "structure": {"cell": {"a": 7.534, "b": 7.561, "c": 10.18, "alpha": 70.37, "beta": 70.96, "gamma": 83.29}, "sites": [["Mo", "2i", 0.2229, 0.2765, 0.0152], ["Mo", "2i", 0.2725, 0.7799, -0.001], ["Sb", "2i", 0.0614, 0.1256, 0.6752], ["Sb", "2i", 0.1314, 0.5622, 0.6706], ["Sb", "2i", 0.3806, 0.9202, 0.3349], ["Sb", "2i", 0.4228, 0.3717, 0.3332], ["O", "2i", 0.0219, 0.7345, 0.9405], ["O", "2i", 0.0841, 0.728, 0.1856], ["O", "2i", 0.1278, 0.798, 0.4325], ["O", "2i", 0.1953, 0.3739, 0.5638], ["O", "2i", 0.2363, 0.0232, 0.9413], ["O", "2i", 0.2437, 0.0831, 0.183], ["O", "2i", 0.2568, 0.4689, 0.0643], ["O", "2i", 0.2724, 0.4, 0.8133], ["O", "2i", 0.3088, 0.1146, 0.4353], ["O", "2i", 0.3859, 0.6879, 0.5611], ["O", "2i", 0.3983, 0.7556, 0.8162], ["O", "2i", 0.469, 0.7628, 0.0596]], "relaxed_in": "r²SCAN", "starting_structure": "a measured one from the Crystallography Open Database", "slab": {"atoms": 108, "thickness_A": 27.4, "surface_cell": {"a": 7.53, "b": 7.56, "gamma": 83.3}}}, "values": {"surface_energy_J_per_m2": 0.37, "ionisation_energy_eV": 7.19, "electron_affinity_eV": 5.44, "ionisation_energy_hse06_eV": 7.65, "electron_affinity_hse06_eV": 5.24, "gap_at_face_eV": 1.75, "tensile_surface_stress_averaged_over_directions_N_per_m": -0.2, "outer_atoms_move_out_from_slab_middle_A": {"O": 0.03}}, "ground_state": {"method": "r²SCAN", "program": "dft", "energy_above_hull_meV_per_atom": 0, "magnetic_order": "none"}, "run_times": {"this_property": ["The learned potential PET-OMat, first guess at the structure, which DFT may not use (36 atoms): 12 s on 4 vCPUs (Intel Xeon).", "The learned potential PET-OMat, screening and relaxations of candidate slabs, 4 runs: from 2.8 min (at most 128 atoms, 1 face) to 16 min (at most 128 atoms, 12 faces) on 16 vCPUs (AMD EPYC), summing to 29 min.", "r²SCAN relaxation in a fixed cell, 8 runs (cell with vacuum): from 46 s (72 atoms, 9 k-points, 6 steps) to 86 s (108 atoms, 6 k-points, 10 steps) on 16 vCPUs, summing to 9.1 min.", "r²SCAN single point (108 atoms, 4 k-points, cell with vacuum): 4 s on one H100 GPU.", "r²SCAN single point (36 atoms, 20 k-points): 49 s on 4 vCPUs (Intel Xeon Platinum 8488C).", "r²SCAN single point, 13 runs: from 11 s (36 atoms, 3×3×3 k-mesh) to 63 s (144 atoms, 4 k-points, cell with vacuum) on 16 vCPUs, summing to 6.5 min.", "r²SCAN single point with band energies, 5 runs: from 6 s (36 atoms, 18 k-points, bands at 1 k-point) to 2.6 min (144 atoms, 4 k-points, bands at 14 k-points, cell with vacuum) on 16 vCPUs, summing to 7.5 min.", "r²SCAN single point with band energies (36 atoms, 12 k-points, bands at 1 k-point): 18 s on 4 vCPUs (AMD EPYC).", "HSE06 single point with band energies (36 atoms, 18 k-points, bands at 1 k-point): 26 s on 32 vCPUs (AMD EPYC).", "HSE06 single point, 4 runs (4 k-points, cell with vacuum): from 89 s (72 atoms) to 3.6 min (108 atoms) on 16 vCPUs (AMD EPYC), summing to 8.9 min.", "Together these used 17 vCPU-hours and 4 s of an H100.", "These runs were for 4 cuts of its faces together."]}}